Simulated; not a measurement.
{"formula": "KLuGeSe3", "space_group": "P2_1/m", "property": "Bader charges", "method": {"name": "r²SCAN+rVV10, with Bader's analysis of the density", "program": "our DFT code", "known_error": "In our tests on over 100 crystals, our DFT code's and VASP's mean charges of an element differed by 0.01 e in the median, and by about 0.3 e at most, in perchlorates, where our DFT code's match a calculation with all the electrons."}, "notes": ["Sites are numbered by element in the order of the structure's list, and are given only where an element's atoms differ by 0.05 e or more.", "A Bader charge is not an oxidation state: in a salt it's usually smaller, and in an alloy it also counts how the atoms share the space.", "Our own script averages the atoms' charges, and gives any maximum of the density on a bond between two like atoms of a non-metal or metalloid to those atoms.", "The remaining notes are on the crystal's structure and ground state.", "The gap in r²SCAN+rVV10 is typically 20 to 30% too narrow, by our tests."], "values": {"mean_charges_e": {"K": 0.82, "Lu": 1.91, "Ge": 0.56, "Se": -1.1}, "charges_of_unlike_sites_e": {"Se1": -1.06, "Se2": -1.32, "Se3": -0.91}, "mean_basin_volumes_Å3": {"K": 21.6, "Lu": 14.3, "Ge": 19.0, "Se": 36.3}}, "structure": {"cell": {"a": 8.423, "b": 3.954, "c": 10.712, "beta": 108.95}, "sites": [["K", "2e", 0.2297, 0.25, 0.2766], ["Lu", "2e", 0.6341, 0.25, 0.1564], ["Ge", "2e", 0.1277, 0.25, 0.5558], ["Se", "2e", 0.1125, 0.25, 0.7801], ["Se", "2e", 0.6091, 0.25, 0.8931], ["Se", "2e", 0.6622, 0.25, 0.4271]], "relaxed_in": "r²SCAN+rVV10", "starting_structure": "a calculated one from the Open Quantum Materials Database"}, "ground_state": {"method": "r²SCAN+rVV10", "program": "our DFT code", "energy_above_hull_meV_per_atom": 22, "magnetic_order": "none"}, "notes_on_the_results": {"notes": ["The basins leave out 3% of the cell, where the density is under 0.001 electrons per bohr³."]}, "run_times": {"this_property": ["Our DFT code, r²SCAN+rVV10 single point with Bader charges (12 atoms, 120 k-points): 19 s on 16 vCPUs (Intel Xeon)."]}}